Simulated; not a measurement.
{"material": "amorphous SiO₂/largely crystalline HfO₂ with an oxide layer of 50% Ba and 50% Ta", "family": "dipole layers between amorphous silica and largely crystalline hafnia", "design": {"dopant": "Ta", "codopant": "Ba", "share": 50}, "added_cations_1e14_per_cm2": {"Ba": 3.63, "Ta": 3.63}, "method": "Learned potentials made this structure. NEP89 quenched the two films, and PET-MAD relaxed them, and then, with every mass set to 25 u, melted the middle of the stack at 5000 K, held it at 3200 K for 4.5 ps, cooled it to 1400 K in 9 ps and then to 100 K, and relaxed it. r²SCAN at 500 eV (PAW, Γ point, dipole correction) then relaxed it for up to 12 steps, towards 0.12 eV/Å. Atoms tagged 0 stayed where the potentials put them, and those tagged 2 moved as one body. The undoped stacks' and crystalline oxides' values were calculated beforehand in the DFT code, with the same PAW files. A threshold shift is the vacuum step of a blank, which is the same stack with a layer of HfO₂, less this stack's.", "check_against_measurements": "This method missed its check: for six elements, differences between mean shifts were 0.32 V off, where 0.25 was allowed and predicting no change gives 0.44. That supports a large change's direction, and not its size. The other quantities are unchecked. No measured shift was compared for Ba.", "limits": "There is no silicon channel, gate metal or fixed charge, and the layer was put at the interface by hand. The potentials have no explicit long-range electrostatics. PET-MAD's energies favour large dipoles more than r²SCAN's do, so it probably exaggerates differences between layers. The slab's free faces can set its gap. The melt's height is fixed by an assumed volume for each oxide, which the added thickness mostly repeats.", "note": "This is one small glass. Its step scatters from glass to glass by 0.6 to 1.2 V, depending on the layer, so only the mean of many is a prediction. A state's shares are as the DFT code divides it among the atoms, and another division would give other shares.", "zero_of_the_shifts": "The blank only adds HfO₂ to HfO₂, which should shift nothing, yet its vacuum step lies 0.26 ± 0.05 V from that of the stack with no layer, for an unknown cause. So the zero of these shifts is unsure by about that much, and those from the blank were mostly more negative than the measured ones.", "threshold_shift_of_all_cells_V": {"mean": -0.731, "standard_error": 0.082, "cells": 128, "mean_from_the_stack_with_no_layer": -0.466}, "r2SCAN": {"vacuum_step_hafnia_less_silica_eV": -2.472, "slab_gap_eV": 2.061, "highest_filled_state_shares": {"O": 0.93, "Si": 0.05, "Hf": 0.0, "Ta": 0.0, "Ba": 0.02}, "lowest_empty_state_shares": {"O": 0.4, "Si": 0.0, "Hf": 0.59, "Ta": 0.01, "Ba": 0.0}, "threshold_shift_V": 0.928, "largest_force_left_eV_per_angstrom": 0.072, "dopants": {"Ba": {"effective_coordination_number": 5.23, "oxygen_bond_angstrom": 2.621, "share_of_its_oxygens_on_Si": 0.56, "share_of_its_oxygens_on_Hf": 0.33}, "Ta": {"effective_coordination_number": 4.85, "oxygen_bond_angstrom": 1.928, "share_of_its_oxygens_on_Si": 0.25, "share_of_its_oxygens_on_Hf": 0.6}}, "Si_O_Si_bridges": 42, "oxygens_on_one_Si": 12, "O_O_bonds": 0}, "structure_from_the_learned_potentials": {"cell_angstrom": [10.5, 10.5, 30.0], "elements": "O Si Si Si O O O Si O O O O O O O Si O O Si Si O O Si O O Si O O Si O Si O Si O Si O O O Si O O O O O Si Si O O O Si O O O O Si O O Si O O O O O Si O Si O Si Si Si O O O O O Hf O Hf O O Hf Hf Hf Hf Hf O O O Hf O O O O Hf O Hf O O O O O O O O O O O O O Hf O Hf Hf O Hf Hf O O O O Hf Hf O O O Hf O O Hf O Hf Hf Hf O O O Hf O O O O Hf O O O Ta Ba O O O O Ta O O O O Ta O Ba O O Ta O Ba O Ba", "tags": "1110101001101010110001001000111010000111111011110110101010000101001110101111211111112121212222212212122212221221222111112111222111222211221221211111111111111111111111", "positions_angstrom": [[0.415, 1.082, 12.129], [5.966, 9.493, 10.376], [1.337, 10.383, 12.732], [6.634, 8.382, 7.575], [7.291, 10.323, 13.538], [3.826, 2.789, 8.89], [8.443, 2.169, 13.923], [9.465, 2.589, 8.343], [0.504, 2.255, 7.879], [2.027, 4.256, 16.017], [1.619, 5.775, 9.899], [0.215, 10.23, 7.836], [3.159, 7.281, 11.292], [9.564, 5.928, 6.155], [6.514, 8.59, 11.624], [0.152, 10.073, 6.201], [1.726, 3.246, 10.94], [6.152, 0.539, 10.727], [8.408, 1.641, 5.906], [4.251, 2.934, 7.35], [5.741, 6.997, 7.577], [4.388, 9.224, 10.054], [5.97, 5.375, 7.498], [7.142, 5.053, 6.434], [5.823, 1.863, 13.062], [5.689, 0.572, 6.168], [8.088, 7.968, 7.032], [10.138, 7.206, 8.466], [0.272, 2.505, 11.291], [0.434, 7.276, 11.206], [5.7, 1.958, 11.415], [8.391, 1.663, 7.541], [2.924, 2.36, 10.193], [6.766, 9.087, 9.017], [2.854, 0.858, 6.214], [1.548, 0.157, 5.542], [4.211, 0.313, 5.498], [1.78, 1.139, 9.928], [0.815, 7.209, 9.566], [6.397, 1.412, 15.501], [6.572, 3.144, 10.944], [9.378, 9.515, 15.388], [2.064, 5.768, 12.973], [4.683, 4.481, 7.051], [9.805, 8.448, 14.225], [2.965, 8.725, 10.569], [4.178, 5.408, 14.66], [9.69, 2.449, 9.999], [3.076, 2.492, 6.289], [7.033, 1.346, 14.053], [1.89, 8.424, 9.34], [6.43, 4.784, 8.934], [8.68, 8.206, 13.09], [9.149, 4.119, 7.946], [3.09, 6.47, 14.104], [2.651, 0.53, 7.824], [2.302, 9.757, 11.607], [9.586, 7.378, 6.932], [9.504, 0.503, 5.507], [8.792, 3.213, 5.507], [6.974, 1.133, 5.317], [4.027, 2.004, 11.303], [6.045, 9.573, 6.662], [7.131, 8.753, 13.146], [5.433, 1.809, 7.205], [8.686, 4.574, 6.452], [10.083, 3.537, 12.349], [9.061, 3.648, 13.642], [1.829, 6.358, 11.47], [1.196, 0.878, 8.458], [7.956, 4.732, 13.341], [10.424, 8.464, 6.035], [8.428, 0.014, 20.496], [3.171, 0.184, 18.998], [0.099, 10.202, 18.777], [4.828, 6.746, 19.242], [10.091, 1.336, 22.868], [3.021, 4.072, 20.464], [4.873, 7.996, 20.964], [8.254, 2.863, 21.008], [4.779, 1.396, 19.437], [10.102, 3.833, 20.584], [10.122, 9.242, 20.554], [6.58, 9.386, 20.562], [6.591, 5.116, 24.256], [1.399, 2.692, 20.984], [4.842, 9.068, 24.621], [4.683, 5.232, 20.669], [4.842, 7.7, 23.15], [3.502, 7.981, 13.85], [3.086, 3.865, 22.67], [6.59, 6.583, 22.862], [10.094, 3.865, 22.673], [10.09, 5.114, 24.259], [3.088, 1.336, 22.865], [8.15, 1.466, 19.102], [4.838, 3.818, 24.621], [1.343, 9.064, 24.622], [0.59, 9.108, 13.454], [10.09, 6.584, 22.866], [4.821, 0.03, 20.922], [1.343, 3.817, 24.633], [1.34, 1.007, 24.683], [8.34, 1.01, 24.682], [1.342, 0.002, 20.818], [8.337, 6.262, 24.68], [6.598, 3.863, 22.673], [4.842, 1.008, 24.675], [4.79, 6.681, 17.179], [4.841, 2.449, 23.149], [6.598, 9.112, 22.667], [1.436, 1.352, 19.204], [1.34, 7.699, 23.147], [1.339, 6.261, 24.68], [8.341, 7.701, 23.148], [1.347, 6.738, 19.196], [4.833, 2.742, 21.007], [10.203, 6.993, 14.859], [8.958, 5.279, 19.916], [3.06, 5.4, 18.64], [10.091, 10.361, 24.253], [3.066, 9.352, 20.57], [6.611, 5.599, 19.224], [6.39, 0.23, 18.951], [3.092, 6.585, 22.866], [6.593, 10.364, 24.252], [10.093, 9.113, 22.666], [8.271, 7.994, 20.974], [6.486, 4.061, 20.534], [4.8, 3.855, 16.805], [1.34, 2.452, 23.157], [8.343, 2.453, 23.154], [3.09, 10.36, 24.252], [8.346, 3.819, 24.631], [2.236, 0.35, 14.005], [1.316, 7.934, 20.995], [3.09, 5.113, 24.257], [6.594, 1.335, 22.862], [8.649, 0.67, 17.381], [4.842, 6.261, 24.683], [8.344, 9.067, 24.623], [2.673, 9.234, 15.201], [3.09, 9.112, 22.665], [3.024, 7.901, 19.115], [1.065, 1.331, 17.049], [3.651, 5.192, 16.683], [7.878, 5.179, 10.745], [2.208, 6.681, 15.521], [10.022, 7.723, 19.15], [8.24, 6.809, 17.27], [6.393, 7.953, 14.296], [10.402, 10.412, 16.882], [0.414, 5.807, 17.573], [10.055, 2.422, 19.156], [6.558, 8.079, 18.999], [1.249, 5.187, 20.46], [8.185, 6.846, 19.049], [1.205, 9.069, 16.552], [3.925, 2.098, 14.996], [9.908, 4.186, 14.988], [3.105, 2.675, 19.031], [0.551, 5.502, 15.779], [4.054, 10.144, 16.047], [6.534, 9.505, 16.433], [6.504, 2.726, 19.049], [6.832, 5.68, 15.327]]}, "structure_after_r2SCAN": {"cell_angstrom": [10.5, 10.5, 30.0], "elements": "O Si Si Si O O O Si O O O O O O O Si O O Si Si O O Si O O Si O O Si O Si O Si O Si O O O Si O O O O O Si Si O O O Si O O O O Si O O Si O O O O O Si O Si O Si Si Si O O O O O Hf O Hf O O Hf Hf Hf Hf Hf O O O Hf O O O O Hf O Hf O O O O O O O O O O O O O Hf O Hf Hf O Hf Hf O O O O Hf Hf O O O Hf O O Hf O Hf Hf Hf O O O Hf O O O O Hf O O O Ta Ba O O O O Ta O O O O Ta O Ba O O Ta O Ba O Ba", "tags": "1110101001101010110001001000111010000111111011110110101010000101001110101111211111112121212222212212122212221221222111112111222111222211221221211111111111111111111111", "positions_angstrom": [[0.358, 0.976, 12.07], [5.9, 9.471, 10.334], [1.258, 10.262, 12.665], [6.634, 8.382, 7.575], [6.974, 10.132, 13.602], [3.826, 2.789, 8.89], [8.337, 1.928, 13.895], [9.465, 2.589, 8.343], [0.504, 2.255, 7.879], [1.739, 4.147, 15.898], [1.704, 5.735, 9.761], [0.215, 10.23, 7.836], [3.2, 7.247, 11.22], [9.564, 5.928, 6.155], [6.312, 8.491, 11.57], [0.152, 10.073, 6.201], [1.672, 3.217, 10.953], [6.11, 0.489, 10.769], [8.408, 1.641, 5.906], [4.251, 2.934, 7.35], [5.741, 6.997, 7.577], [4.336, 9.258, 9.946], [5.97, 5.375, 7.498], [7.142, 5.053, 6.434], [5.731, 1.796, 13.071], [5.689, 0.572, 6.168], [8.088, 7.968, 7.032], [10.138, 7.206, 8.466], [0.227, 2.428, 11.276], [0.486, 7.171, 11.128], [5.662, 1.923, 11.418], [8.391, 1.663, 7.541], [2.899, 2.36, 10.182], [6.766, 9.087, 9.017], [2.854, 0.858, 6.214], [1.548, 0.157, 5.542], [4.211, 0.313, 5.498], [1.774, 1.122, 9.93], [0.854, 7.157, 9.491], [6.244, 1.309, 15.515], [6.565, 3.082, 10.963], [9.166, 9.381, 15.192], [2.071, 5.644, 12.823], [4.683, 4.481, 7.051], [9.644, 8.339, 14.025], [2.958, 8.688, 10.498], [3.979, 5.247, 14.646], [9.661, 2.406, 9.989], [3.076, 2.492, 6.289], [6.88, 1.19, 14.068], [1.896, 8.395, 9.272], [6.43, 4.784, 8.934], [8.564, 8.218, 12.836], [9.149, 4.119, 7.946], [2.963, 6.353, 14.035], [2.651, 0.53, 7.824], [2.273, 9.676, 11.571], [9.586, 7.378, 6.932], [9.504, 0.503, 5.507], [8.792, 3.213, 5.507], [6.974, 1.133, 5.317], [3.989, 2.006, 11.306], [6.045, 9.573, 6.662], [6.98, 8.598, 13.057], [5.433, 1.809, 7.205], [8.686, 4.574, 6.452], [9.989, 3.392, 12.371], [8.882, 3.435, 13.587], [1.896, 6.276, 11.339], [1.196, 0.878, 8.458], [7.748, 4.488, 13.293], [10.424, 8.464, 6.035], [7.955, -0.116, 20.338], [2.665, 0.085, 18.902], [-0.235, 9.962, 18.668], [4.331, 6.647, 19.156], [9.57, 1.254, 22.75], [2.521, 3.976, 20.338], [4.364, 7.914, 20.863], [7.75, 2.707, 20.906], [4.286, 1.295, 19.3], [9.584, 3.697, 20.464], [9.649, 9.126, 20.438], [6.072, 9.301, 20.444], [6.07, 5.033, 24.139], [0.886, 2.598, 20.87], [4.321, 8.985, 24.504], [4.184, 5.127, 20.577], [4.322, 7.617, 23.033], [3.441, 7.861, 13.871], [2.566, 3.782, 22.553], [6.07, 6.501, 22.744], [9.573, 3.782, 22.556], [9.57, 5.031, 24.142], [2.568, 1.253, 22.748], [7.66, 1.309, 18.938], [4.317, 3.736, 24.504], [0.823, 8.982, 24.505], [0.502, 8.967, 13.36], [9.569, 6.501, 22.749], [4.323, -0.053, 20.801], [0.822, 3.735, 24.516], [0.819, 0.924, 24.566], [7.82, 0.928, 24.564], [0.831, -0.078, 20.752], [7.816, 6.18, 24.563], [6.077, 3.78, 22.556], [4.321, 0.926, 24.558], [4.393, 6.577, 17.101], [4.32, 2.367, 23.032], [6.077, 9.03, 22.55], [0.941, 1.238, 19.099], [0.819, 7.616, 23.03], [0.819, 6.178, 24.563], [7.821, 7.618, 23.031], [0.877, 6.642, 19.045], [4.336, 2.642, 20.877], [9.939, 6.856, 14.643], [8.366, 5.115, 19.87], [2.626, 5.292, 18.532], [9.57, 10.278, 24.136], [2.557, 9.26, 20.454], [6.092, 5.488, 19.113], [5.891, 0.115, 18.825], [2.572, 6.502, 22.748], [6.072, 10.282, 24.135], [9.572, 9.031, 22.549], [7.75, 7.884, 20.868], [6.012, 3.942, 20.407], [4.475, 3.684, 16.81], [0.819, 2.369, 23.04], [7.822, 2.371, 23.037], [2.569, 10.278, 24.135], [7.825, 3.736, 24.514], [2.097, 0.207, 13.984], [0.843, 7.838, 20.881], [2.569, 5.03, 24.14], [6.074, 1.252, 22.745], [8.27, 0.337, 17.343], [4.322, 6.178, 24.566], [7.823, 8.985, 24.506], [2.45, 9.069, 15.173], [2.569, 9.03, 22.548], [2.545, 7.807, 19.0], [0.595, 1.222, 16.958], [3.343, 5.029, 16.617], [7.836, 5.132, 10.746], [1.947, 6.569, 15.355], [9.527, 7.538, 19.109], [7.781, 6.748, 17.222], [6.384, 7.653, 14.184], [10.061, 10.217, 16.764], [0.026, 5.748, 17.394], [9.543, 2.285, 19.03], [6.062, 7.975, 18.914], [0.719, 5.066, 20.264], [7.666, 6.73, 19.0], [0.933, 8.929, 16.495], [3.78, 1.958, 14.877], [9.656, 4.026, 14.953], [2.596, 2.574, 18.917], [0.281, 5.399, 15.622], [3.791, 10.011, 16.055], [6.231, 9.251, 16.31], [6.035, 2.614, 18.928], [6.613, 5.404, 15.28]]}, "run_times": ["melt and quench of 2 cells with the learned potential PET-MAD, 64 runs (166 atoms): 1,967 to 9,373 s each on 4 vCPUs (AMD EPYC, Intel Xeon).", "r²SCAN relaxation, 128 runs (166 atoms): 128 to 1,095 s each on 16 vCPUs (AMD EPYC, Intel Xeon).", "HSE06 single point, 4 runs (166 atoms): 546 to 1,048 s each on 16 vCPUs (AMD EPYC, Intel Xeon)."]}